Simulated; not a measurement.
{"formula": "Ru2AlSn", "space_group": "Fm-3m", "property": "surface energy and work function", "of": {"face": "(1 0 0)", "termination": "half a plane of AlSn, with 2 Ru at 1.55 Å beneath it as cut"}, "method": {"name": "r²SCAN on a slab", "program": "dft", "known_error": "In our r²SCAN tests, work functions were 0.2 eV too low on average and up to 0.7 (37 faces of 16 crystals), and five elements' mean surface energies within 21% of measurement; compounds' are untested."}, "notes": ["The surface stress is rough: in our test on one face of a metal, it went from 0.8 to 1.9 N/m with the mesh and the thickness.", "The cut leaves half of one plane on each side, and a face that ends in a whole plane can have very different values.", "The cut breaks 20.9 Al–Sn (3.09 Å), 20.9 Ru–Al (2.68 Å), 20.9 Ru–Sn (2.68 Å) and 10.5 Ru–Ru (3.09 Å) bonds per nm², for the two new faces together.", "The slab is bare and stoichiometric. A learned potential (PET-OMat) chose its cut and starting positions, from which r²SCAN relaxed it. A reconstruction may have been missed, and no other thickness was tried.", "The values leave out spin–orbit coupling."], "values": {"surface_energy_J_per_m2": 2.47, "work_function_eV": 4.41, "tensile_surface_stress_averaged_over_directions_N_per_m": 1.9, "outer_atoms_move_out_from_slab_middle_A": {"Al": -0.38, "Sn": -0.09}}, "structure": {"cell": {"a": 6.186}, "sites": [["Ru", "8c", 0.25, 0.25, 0.25], ["Al", "4a", 0, 0, 0], ["Sn", "4b", 0.5, 0.5, 0.5]], "relaxed_in": "r²SCAN", "starting_structure": "a calculated one from the Alexandria database", "slab": {"atoms": 40, "thickness_A": 15.5, "surface_cell": {"a": 6.19, "b": 6.19, "gamma": 90.0}}}, "ground_state": {"method": "r²SCAN", "program": "dft", "energy_above_hull_meV_per_atom": 4, "magnetic_order": "none"}, "notes_on_the_results": {"notes": ["Another cut of this face gives 2.63 J/m², as the mean of its two sides.", "Another cut of this face gives 2.51 J/m²."]}, "run_times": {"this_property": ["The learned potential PET-OMat, first guess at the structure, which DFT may not use (4 atoms): 5 s on 4 vCPUs (AMD EPYC).", "The learned potential PET-OMat, screening and relaxations of candidate slabs, 3 runs (at most 112 atoms): from 22 s (1 face) to 62 s (8 faces) on 16 vCPUs, summing to 1.9 min.", "r²SCAN relaxation in a fixed cell, 7 runs (cell with vacuum): from 8 s (16 atoms, 81 k-points, 5 steps) to 47 s (20 atoms, 81 k-points, 6 steps) on 16 vCPUs, summing to 3.6 min.", "r²SCAN single point, 7 runs: from 14 s (8 atoms, 1,976 k-points) to 83 s (32 atoms, 104 k-points, cell with vacuum) on 16 vCPUs, summing to 5.0 min.", "r²SCAN single point, 5 runs: from 16 s (4 atoms, 3,211 k-points) to 29 s (4 atoms, 3,510 k-points) on 4 vCPUs (AMD EPYC), summing to 1.8 min.", "Together these used 2.9 vCPU-hours.", "These runs were for 7 cuts of its faces together."]}}